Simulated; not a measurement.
{"formula": "C16H14N2O4", "space_group": "P-1", "property": "band gap", "method": {"name": "HSE06, without phonons or spin–orbit coupling, but for the values that name the coupling", "program": "dft", "known_error": ""}, "notes": ["Coordinates of k are in the reciprocal axes of the conventional cell."], "values": {"band_gap_eV": 3.53, "gap_type": "direct", "valence_top_at": "zone-boundary point k = (0.5, 0, −0.5)", "conduction_bottom_at": "zone-boundary point k = (0.5, 0, −0.5)", "least_direct_gap_eV": 3.53, "band_gap_with_spin_orbit_eV": 3.53}, "structure": {"cell": {"a": 5.899, "b": 7.501, "c": 8.096, "alpha": 93.99, "beta": 93.9, "gamma": 113.04}, "sites": [["C", "2i", 0.0012, 0.217, 0.4082], ["C", "2i", 0.0793, 0.951, 0.5213], ["C", "2i", 0.166, 0.6881, 0.6409], ["C", "2i", 0.2212, 0.2701, 0.9824], ["C", "2i", 0.295, 0.1335, 0.0476], ["C", "2i", 0.4417, 0.8288, 0.1692], ["C", "2i", 0.4637, 0.0766, 0.9693], ["C", "2i", 0.4749, 0.3068, 0.7737], ["H", "2i", 0.0891, 0.3152, 0.0409], ["H", "2i", 0.1928, 0.2857, 0.3818], ["H", "2i", 0.1801, 0.4798, 0.7723], ["H", "2i", 0.2186, 0.0722, 0.1581], ["H", "2i", 0.2723, 0.0178, 0.4966], ["H", "2i", 0.3081, 0.8607, 0.2371], ["H", "2i", 0.4579, 0.6229, 0.3361], ["O", "2i", 0.0611, 0.5461, 0.7341], ["O", "2i", 0.3774, 0.7358, 0.6018], ["N", "2i", 0.3063, 0.3537, 0.8463]], "relaxed_in": "r²SCAN+rVV10", "starting_structure": "a measured one from the Crystallography Open Database"}, "ground_state": {"method": "r²SCAN+rVV10", "program": "dft", "energy_above_hull_meV_per_atom": 215, "band_gap_eV": 2.75, "magnetic_order": "none"}, "notes_on_the_results": {"notes": ["Spin–orbit coupling doesn't change the gap in r²SCAN on this structure, and so is taken not to change HSE06's.", "The remaining notes are on the crystal's structure and ground state.", "Its volume ends 7% smaller than in the measured structure from which it began. The calculation leaves out thermal and zero-point expansion."]}, "run_times": {"this_property": ["HSE06 single point with band energies (36 atoms, 36 k-points, bands at 6 k-points): 35 s on 16 vCPUs (Intel Xeon).", "r²SCAN single point, 2 runs (36 atoms): 11 s (36 k-points) and 18 s (140 k-points) on 16 vCPUs (Intel Xeon).", "r²SCAN single point with band energies, 3 runs (36 atoms, 36 k-points): from 8 s (bands at 131 k-points) to 10 s (bands at 30 k-points) on 16 vCPUs, summing to 26 s.", "r²SCAN+SOC single point with band energies (36 atoms, 36 k-points, with a search for the band edges over many further k-points): 24 s on 16 vCPUs (Intel Xeon).", "Together these used 30 vCPU-minutes.", "Of these, the runs added for a study of the band edges with spin–orbit coupling (methods run: r²SCAN, r²SCAN+SOC) used 21 vCPU-minutes.", "A calculation may also rest on runs that weren't added for it."]}}